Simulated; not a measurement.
{"material": "amorphous SiO₂/largely crystalline HfO₂ with an oxide layer of Cs, at 3.6×10¹⁴ cations/cm²", "family": "thinner and thicker dipole layers between amorphous silica and largely crystalline hafnia", "design": {"dopant": "Cs", "codopant": null, "share": 50, "cations": 4}, "added_cations_1e14_per_cm2": {"Cs": 3.63}, "method": "Learned potentials made this structure. NEP89 quenched the two films, and PET-MAD relaxed them, and then, with every mass set to 25 u, melted the middle of the stack at 5000 K, held it at 3200 K for 4.5 ps, cooled it to 1400 K in 9 ps and then to 100 K, and relaxed it. r²SCAN at 500 eV (PAW, Γ point, dipole correction) then relaxed it for up to 12 steps, towards 0.12 eV/Å. Atoms tagged 0 stayed where the potentials put them, and those tagged 2 moved as one body. The undoped stacks' and crystalline oxides' values were calculated beforehand in the DFT code, with the same PAW files. A threshold shift is the vacuum step of a blank, which is the same stack with a layer of HfO₂, less this stack's. The blank's layer has as many cations as this one. What HSE06 adds to the blank is taken from a blank with eight. No cell was tested for whether bonds still join the silica to the hafnia.", "check_against_measurements": "At this dose the method failed its check. With La, Al and Y, mean shifts from the blank were 0.165 V off, where predicting no shift gives 0.166, though the three came out in the measured order. From the stack with no layer, which wasn't the check's zero, they were 0.05 V off. The measured values were interpolated or scaled from other doses, and the other elements and quantities are unchecked at this one. No measured shift was compared for Cs.", "limits": "There is no silicon channel, gate metal or fixed charge, and the layer was put at the interface by hand. The potentials have no explicit long-range electrostatics. PET-MAD's energies favour large dipoles more than r²SCAN's do, so it probably exaggerates differences between layers. The slab's free faces can set its gap. The melt's height is fixed by an assumed volume for each oxide, which the added thickness mostly repeats.", "note": "This is one small glass. Its step scatters from glass to glass by 0.6 to 1.2 V, depending on the layer, so only the mean of many is a prediction. A state's shares are as the DFT code divides it among the atoms, and another division would give other shares.", "zero_of_the_shifts": "The blank only adds HfO₂ to HfO₂, which should shift nothing, yet its vacuum step lies 0.21 ± 0.05 V from that of the stack with no layer, for an unknown cause. So the zero of these shifts is unsure by about that much, and those from the blank were mostly more negative than the measured ones.", "threshold_shift_of_all_cells_V": {"mean": -1.535, "standard_error": 0.116, "cells": 126, "mean_from_the_stack_with_no_layer": -1.317}, "r2SCAN": {"vacuum_step_hafnia_less_silica_eV": -0.368, "slab_gap_eV": 3.936, "highest_filled_state_shares": {"O": 0.93, "Si": 0.0, "Hf": 0.04, "Cs": 0.02}, "lowest_empty_state_shares": {"O": 0.69, "Si": 0.2, "Hf": 0.04, "Cs": 0.07}, "threshold_shift_V": -1.498, "largest_force_left_eV_per_angstrom": 0.354, "dopants": {"Cs": {"effective_coordination_number": 5.58, "oxygen_bond_angstrom": 3.078, "share_of_its_oxygens_on_Si": 0.32, "share_of_its_oxygens_on_Hf": 0.74}}, "Si_O_Si_bridges": 47, "oxygens_on_one_Si": 2, "O_O_bonds": 0}, "structure_from_the_learned_potentials": {"cell_angstrom": [10.5, 10.5, 29.0], "elements": "O Si O O Si Si O O O O O Si O Si O Si O O Si O O O O Si Si O Si O Si O Si O O O Si Si O O Si O O O Si O Si O Si Si Si O O O Si Si O O O Si O O O O O O O Si O O O O O O O O O Hf Hf O O O O O O O O Hf O O O O O O O Hf O O O O O O Hf Hf O O O O Hf O Hf Hf O O O Hf Hf O O O O Hf O O O Hf O Hf O O O Hf Hf Hf O Hf O Hf O Hf Hf Hf Hf O O Hf O O Cs Cs Cs Cs", "tags": "100000110010011000101101101111001010101110010001001100001110001000001010212211122222122112221212211112211111122111121221112122222222221111221111111111", "positions_angstrom": [[8.384, 9.444, 9.866], [5.124, 1.172, 6.466], [5.323, 3.706, 8.804], [8.865, 1.651, 6.169], [7.66, 2.62, 6.688], [10.136, 1.412, 7.139], [7.583, 1.467, 12.622], [3.585, 0.37, 10.684], [8.237, 4.099, 6.435], [4.528, 6.225, 8.81], [0.151, 8.446, 12.617], [8.641, 9.618, 8.296], [7.549, 8.554, 5.444], [3.328, 0.851, 12.181], [2.947, 2.452, 12.221], [0.167, 6.698, 8.83], [8.772, 8.165, 7.594], [3.753, 8.69, 9.271], [2.656, 9.884, 9.684], [9.89, 0.076, 8.017], [9.8, 4.206, 10.394], [4.876, 0.915, 12.82], [0.75, 8.021, 8.034], [9.76, 7.392, 11.803], [0.65, 9.872, 13.265], [2.434, 0.303, 8.329], [7.291, 8.704, 10.785], [8.167, 7.786, 11.803], [2.286, 3.455, 11.127], [3.345, 4.298, 10.244], [5.025, 7.752, 8.854], [9.002, 6.321, 5.625], [6.096, 1.831, 10.56], [10.246, 2.674, 8.167], [9.157, 1.699, 12.233], [6.013, 2.256, 9.0], [10.123, 0.594, 12.889], [3.163, 4.462, 7.406], [10.266, 2.754, 9.769], [1.357, 4.473, 12.002], [6.472, 9.82, 11.595], [3.552, 1.296, 6.085], [1.809, 5.321, 7.104], [2.224, 10.477, 13.071], [9.44, 5.14, 6.654], [1.423, 5.681, 8.657], [2.34, 0.419, 6.72], [10.236, 4.479, 11.943], [8.935, 7.883, 5.985], [7.305, 10.165, 7.571], [1.391, 9.48, 10.488], [9.58, 3.216, 12.782], [4.047, 4.688, 8.798], [1.264, 8.144, 6.484], [5.156, 1.198, 8.104], [0.493, 4.634, 6.384], [6.236, 7.793, 9.968], [6.23, 0.882, 11.886], [9.348, 1.7, 10.614], [9.471, 5.82, 8.131], [0.996, 1.225, 6.314], [10.416, 8.448, 5.581], [9.728, 5.898, 12.535], [2.024, 6.709, 6.238], [6.22, 2.295, 5.976], [6.49, 9.203, 6.523], [7.465, 2.416, 8.292], [5.609, 8.139, 7.378], [10.268, 7.078, 10.321], [2.268, 9.375, 6.197], [1.32, 2.566, 10.193], [5.518, 10.246, 5.788], [4.513, 5.13, 23.506], [2.92, 5.468, 16.494], [6.998, 10.379, 21.738], [8.473, 3.379, 23.125], [1.588, 5.275, 17.894], [5.808, 8.57, 19.92], [5.212, 9.7, 17.441], [1.748, 3.376, 21.74], [4.515, 8.628, 23.503], [6.995, 3.38, 21.743], [9.72, 3.388, 21.538], [4.516, 1.629, 23.503], [1.761, 9.391, 17.257], [5.883, 5.13, 22.033], [4.473, 10.381, 21.546], [6.813, 4.252, 17.288], [10.473, 4.082, 17.419], [1.748, 6.876, 21.742], [2.073, 1.624, 23.553], [9.768, 1.631, 23.492], [0.405, 1.38, 19.894], [0.634, 5.126, 22.025], [3.185, 5.488, 19.214], [7.327, 8.63, 23.554], [2.072, 5.124, 23.555], [4.447, 3.346, 17.705], [3.312, 8.801, 19.424], [5.634, 1.915, 19.861], [8.958, 0.183, 19.51], [0.637, 8.625, 22.022], [4.469, 6.881, 21.547], [5.493, 6.933, 17.74], [8.515, 2.214, 19.224], [0.471, 9.541, 14.848], [6.986, 3.695, 19.093], [8.563, 5.0, 19.356], [6.894, 8.615, 17.871], [0.638, 1.625, 22.022], [7.328, 1.628, 23.553], [3.219, 1.042, 19.144], [7.133, 10.481, 18.768], [4.986, 10.45, 19.255], [3.705, 3.14, 19.442], [2.073, 8.627, 23.553], [10.041, 10.371, 17.912], [6.997, 6.879, 21.743], [1.75, 10.376, 21.737], [5.004, 5.121, 16.74], [5.478, 5.37, 14.951], [8.435, 8.345, 19.248], [9.766, 5.131, 23.499], [10.258, 3.354, 19.265], [9.768, 8.628, 23.494], [8.474, 6.877, 23.126], [4.468, 3.384, 21.548], [9.72, 6.88, 21.538], [7.326, 5.129, 23.556], [3.218, 3.375, 23.132], [8.474, 10.377, 23.123], [5.885, 1.628, 22.031], [9.724, 10.38, 21.538], [3.22, 10.375, 23.129], [0.5, 8.649, 19.952], [9.606, 6.772, 19.454], [0.183, 6.963, 17.653], [4.359, 7.067, 19.475], [3.22, 6.875, 23.132], [5.886, 8.629, 22.031], [1.711, 10.042, 19.078], [5.703, 5.025, 19.937], [0.541, 5.25, 19.906], [10.361, 8.855, 16.665], [1.841, 3.33, 18.769], [8.341, 8.472, 16.493], [2.187, 1.933, 16.019], [5.884, 5.016, 12.249], [3.741, 8.306, 15.267], [8.651, 5.275, 15.46]]}, "structure_after_r2SCAN": {"cell_angstrom": [10.5, 10.5, 29.0], "elements": "O Si O O Si Si O O O O O Si O Si O Si O O Si O O O O Si Si O Si O Si O Si O O O Si Si O O Si O O O Si O Si O Si Si Si O O O Si Si O O O Si O O O O O O O Si O O O O O O O O O Hf Hf O O O O O O O O Hf O O O O O O O Hf O O O O O O Hf Hf O O O O Hf O Hf Hf O O O Hf Hf O O O O Hf O O O Hf O Hf O O O Hf Hf Hf O Hf O Hf O Hf Hf Hf Hf O O Hf O O Cs Cs Cs Cs", "tags": "100000110010011000101101101111001010101110010001001100001110001000001010212211122222122112221212211112211111122111121221112122222222221111221111111111", "positions_angstrom": [[8.407, 9.445, 9.864], [5.124, 1.172, 6.466], [5.323, 3.706, 8.804], [8.865, 1.651, 6.169], [7.66, 2.62, 6.688], [10.136, 1.412, 7.139], [7.795, 1.362, 12.59], [3.807, 0.513, 10.546], [8.237, 4.099, 6.435], [4.528, 6.225, 8.81], [0.233, 8.401, 12.529], [8.641, 9.618, 8.296], [7.549, 8.554, 5.444], [3.597, 0.996, 12.066], [3.172, 2.575, 12.13], [0.167, 6.698, 8.83], [8.772, 8.165, 7.594], [3.753, 8.69, 9.271], [2.774, 9.976, 9.736], [9.89, 0.076, 8.017], [9.892, 4.235, 10.376], [5.092, 1.056, 12.775], [0.75, 8.021, 8.034], [9.779, 7.381, 11.786], [1.027, 9.866, 12.838], [2.434, 0.303, 8.329], [7.314, 8.694, 10.779], [8.187, 7.775, 11.787], [2.344, 3.524, 11.126], [3.341, 4.401, 10.227], [5.025, 7.752, 8.854], [9.002, 6.321, 5.625], [6.246, 1.848, 10.538], [10.246, 2.674, 8.167], [9.346, 1.65, 12.172], [6.013, 2.256, 9.0], [10.409, 0.575, 12.662], [3.163, 4.462, 7.406], [10.338, 2.782, 9.76], [1.417, 4.49, 12.05], [6.492, 9.815, 11.572], [3.552, 1.296, 6.085], [1.809, 5.321, 7.104], [2.576, 10.587, 12.902], [9.44, 5.14, 6.654], [1.423, 5.681, 8.657], [2.34, 0.419, 6.72], [10.296, 4.465, 11.946], [8.935, 7.883, 5.985], [7.305, 10.165, 7.571], [1.594, 9.678, 10.766], [9.691, 3.171, 12.738], [4.047, 4.688, 8.798], [1.264, 8.144, 6.484], [5.156, 1.198, 8.104], [0.493, 4.634, 6.384], [6.249, 7.806, 9.945], [6.425, 0.901, 11.855], [9.416, 1.711, 10.542], [9.471, 5.82, 8.131], [0.996, 1.225, 6.314], [10.416, 8.448, 5.581], [9.734, 5.878, 12.48], [2.024, 6.709, 6.238], [6.22, 2.295, 5.976], [6.49, 9.203, 6.523], [7.465, 2.416, 8.292], [5.609, 8.139, 7.378], [10.269, 7.121, 10.288], [2.268, 9.375, 6.197], [1.397, 2.605, 10.191], [5.518, 10.246, 5.788], [5.312, 6.164, 23.182], [3.651, 6.376, 16.118], [7.797, 11.413, 21.414], [9.272, 4.414, 22.801], [2.358, 6.258, 17.556], [6.588, 9.592, 19.592], [5.972, 10.732, 17.114], [2.547, 4.41, 21.415], [5.314, 9.662, 23.178], [7.794, 4.415, 21.418], [10.519, 4.422, 21.214], [5.315, 2.663, 23.179], [2.469, 10.475, 16.862], [6.682, 6.164, 21.709], [5.272, 11.416, 21.222], [7.556, 5.227, 17.043], [11.243, 5.073, 17.104], [2.547, 7.91, 21.418], [2.872, 2.658, 23.229], [10.567, 2.666, 23.167], [1.213, 2.382, 19.554], [1.433, 6.161, 21.7], [4.018, 6.501, 18.808], [8.126, 9.665, 23.23], [2.871, 6.158, 23.23], [5.166, 4.29, 17.342], [4.079, 9.816, 19.059], [6.427, 2.959, 19.532], [9.755, 1.179, 19.16], [1.436, 9.66, 21.698], [5.268, 7.916, 21.223], [6.265, 7.944, 17.418], [9.32, 3.22, 18.91], [1.027, 9.608, 14.481], [7.803, 4.69, 18.835], [9.366, 6.012, 19.063], [7.635, 9.639, 17.554], [1.437, 2.66, 21.697], [8.127, 2.663, 23.228], [4.007, 2.063, 18.812], [7.907, 11.496, 18.461], [5.778, 11.485, 18.923], [4.498, 4.148, 19.11], [2.872, 9.662, 23.229], [10.755, 11.386, 17.539], [7.796, 7.913, 21.419], [2.549, 11.411, 21.412], [5.744, 6.085, 16.488], [6.218, 6.227, 14.692], [9.222, 9.332, 18.889], [10.565, 6.166, 23.174], [11.06, 4.352, 18.953], [10.567, 9.662, 23.17], [9.273, 7.912, 22.802], [5.267, 4.419, 21.224], [10.519, 7.915, 21.213], [8.125, 6.163, 23.232], [4.017, 4.41, 22.808], [9.273, 11.412, 22.799], [6.684, 2.663, 21.707], [10.522, 11.414, 21.213], [4.019, 11.41, 22.805], [1.272, 9.708, 19.61], [10.387, 7.772, 19.168], [0.966, 7.93, 17.37], [5.14, 8.101, 19.156], [4.019, 7.91, 22.808], [6.685, 9.664, 21.707], [2.487, 11.081, 18.71], [6.494, 6.047, 19.62], [1.35, 6.273, 19.588], [11.088, 9.727, 16.392], [2.627, 4.346, 18.466], [9.05, 9.458, 16.181], [2.981, 2.948, 15.69], [6.266, 5.075, 12.286], [4.437, 9.198, 15.024], [9.343, 6.48, 15.355]]}, "run_times": ["melt and quench of 2 cells with the learned potential PET-MAD, 64 runs (150 atoms): 2,106 to 4,467 s each on 4 vCPUs (AMD EPYC, Intel Xeon).", "r²SCAN relaxation, 127 runs (150 atoms): 109 to 1,030 s each on 16 vCPUs (AMD EPYC, Intel Xeon).", "HSE06 single point, 4 runs (150 atoms): 405 to 669 s each on 16 vCPUs (AMD EPYC, Intel Xeon)."]}